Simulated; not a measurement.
{"formula": "Co3O2F4", "space_group": "P2_1/c", "property": "lattice thermal conductivity", "of": {"temperature_K": 300}, "method": {"name": "the phonons' Boltzmann equation with three-phonon, four-phonon and isotope scattering but none by spins, and wave-like tunnelling between branches, on forces from r²SCAN+U", "program": "The DFT code, phono3py 4.13 and FourPhonon 1.3, with our own scripts for the force constants", "known_error": "In our test of r²SCAN near 300 K on 44 crystals that are bonded in three dimensions, it lay typically 13% above single crystals' measured values and 50% above polycrystals', and one in ten was off by a factor of 2. None of those was a metal or a magnet, or held hydrogen."}, "notes": ["The crystal is taken as perfectly ordered, and any mixing of its elements on one kind of site, as in a solid solution, would usually lower the conductivity, and greatly if their masses differ widely.", "The conductivity is a mean over directions, for the perfect lattice as it is at 0 K, whether or not that survives to this temperature.", "The force constants were fitted to the forces in 78 randomly displaced supercells, with Born charges found by perturbation theory with PBEsol+U, on the crystal as relaxed in that, with a U of 3.32 eV on Co.", "The forces are those of the antiferromagnetic state that was calculated, at 0 K. Heat that the spins carry is left out, and so is their scattering of phonons. That scattering would lower the lattice's part, above all where the spins are disordered. In our test at 300 K, MnF₂, MnO and MnTe, and NiO and Fe₂O₃ with a U, came out at 0.7 to 1.4 times their measured conductivities, but Cr₂O₃ at 3.4 times.", "The strongest bonds set the cubic forces' share, which says little of a loosely held atom.", "The carriers' medians are weighted by the heat that each mode carries, and that of the free path needn't be the product of the other two. These medians follow whichever modes still carry the heat, so more scattering can raise them.", "Branches are counted from the lowest at each wavevector.", "The phonons' mesh has 405 wavevectors, and a listed mode's share of the heat is that of all its equivalent wavevectors together. The modes nearest Γ also stand for the longer waves that the mesh misses, so their shares, and those of the lowest frequencies, depend on the mesh.", "Tunnelling between branches is in the conductivity, and is left out of the shares of the heat and of the medians.", "An element's sites are numbered in the order in which the structure lists them.", "The heat capacity and the diffusivity too are the vibrations' alone.", "Wavevectors q are in the reciprocal axes of the conventional cell.", "The remaining notes are on the crystal's structure and ground state.", "In our tests on five chlorides and bromides, the gap in r²SCAN with a U was up to 1.5 eV too narrow. We have tested no fluoride, whose gap may be several eV too narrow.", "r²SCAN+U can choose the wrong magnetic order, or give one to a crystal that really has none."], "values": {"conductivity_W_per_m_K": 7.2, "conductivity_by_axis_W_per_m_K": {"a": 6.2, "b": 6.4, "c": 8.9}, "principal_conductivities_W_per_m_K": [6.1, 6.4, 9.2], "isotopically_pure_conductivity_W_per_m_K": 7.2, "conductivity_in_100_nm_grains_W_per_m_K": 5.6, "conductivity_by_axis_within_one_100_nm_grain_W_per_m_K": {"a": 4.8, "b": 5.0, "c": 6.7}, "frequency_below_which_heat_is_carried_in_100_nm_grains_cm-1": {"50%": 103, "90%": 232}, "percent_of_heat_by_the_lowest_three_branches_in_100_nm_grains": 54, "lattice_thermal_diffusivity_mm2_per_s": 2.3, "isochoric_heat_capacity_MJ_per_m3_K": 3.13, "heat_carriers": {"median_free_path_nm": 17, "median_speed_km_per_s": 3.1, "median_lifetime_ps": 5.0, "percent_of_heat_capacity_that_carries_half_the_heat": 1.6}, "frequency_below_which_heat_is_carried_cm-1": {"50%": 87, "90%": 213}, "percent_of_heat_by_frequency_cm-1": {"0 to 50": 20, "50 to 100": 38, "100 to 150": 21, "150 to 200": 9, "200 to 250": 6, "250 to 300": 3, "over 300": 3}, "percent_of_heat_by_branch": {"1": 28, "2": 17, "3": 18, "4": 4, "5": 4, "6": 3, "7 to 54": 25}, "modes_that_carry_the_most_heat": [{"branch": 3, "at": "q = (0, 0, 1/5)", "equivalent_wavevectors": 2, "frequency_cm-1": 50, "speed_km_per_s": 6.9, "lifetime_ps": 27, "percent_of_heat": 3.2}, {"branch": 3, "at": "q = (0, 1/9, 1/5)", "equivalent_wavevectors": 4, "frequency_cm-1": 72, "speed_km_per_s": 6.6, "lifetime_ps": 10, "percent_of_heat": 2.2}, {"branch": 2, "at": "q = (0, 0, 1/5)", "equivalent_wavevectors": 2, "frequency_cm-1": 27, "speed_km_per_s": 3.7, "lifetime_ps": 52, "percent_of_heat": 1.8}, {"branch": 1, "at": "q = (0, 1/9, 0)", "equivalent_wavevectors": 2, "frequency_cm-1": 29, "speed_km_per_s": 3.5, "lifetime_ps": 47, "percent_of_heat": 1.8}, {"branch": 3, "at": "q = (1/9, 0, −1/5)", "equivalent_wavevectors": 2, "frequency_cm-1": 54, "speed_km_per_s": 6.2, "lifetime_ps": 15, "percent_of_heat": 1.7}, {"branch": 1, "at": "q = (0, 0, 1/5)", "equivalent_wavevectors": 2, "frequency_cm-1": 25, "speed_km_per_s": 3.5, "lifetime_ps": 54, "percent_of_heat": 1.6}, {"branch": 1, "at": "q = (1/9, 1/9, −1/5)", "equivalent_wavevectors": 4, "frequency_cm-1": 29, "speed_km_per_s": 2.7, "lifetime_ps": 43, "percent_of_heat": 1.6}, {"branch": 3, "at": "q = (0, 1/9, 0)", "equivalent_wavevectors": 2, "frequency_cm-1": 48, "speed_km_per_s": 5.8, "lifetime_ps": 14, "percent_of_heat": 1.5}], "heat_capacity_weighted_anharmonic_linewidth_percent_of_frequency": 1.9, "cubic_forces_at_classical_thermal_displacements_percent_of_harmonic": 19, "four_phonon_percent_of_heat_carrying_phonons_scattering": 7, "tunnelling_percent_of_conductivity": 8}, "structure": {"cell": {"a": 4.547, "b": 4.616, "c": 10.301, "beta": 115.88}, "sites": [["Co", "2a", 0, 0, 0], ["Co", "4e", 0.2872, 0.0374, 0.3265], ["O", "4e", 0.033, 0.1831, 0.8336], ["F", "4e", 0.3029, 0.6865, -0.0004], ["F", "4e", 0.3832, 0.2262, 0.1692]], "relaxed_in": "r²SCAN+U (U = 2.3 eV on Co)", "starting_structure": "a calculated one from the Materials Project"}, "ground_state": {"method": "r²SCAN+U", "program": "dft", "energy_above_hull_meV_per_atom": 76, "magnetic_order": "antiferromagnetic", "kind_of_order_is_decided_in_this_method": false}, "notes_on_the_results": {"notes": ["The direction of the lowest principal value lies 8° from a.", "The conductivity would be 7% higher without four-phonon scattering, and unchanged in the relaxation-time approximation.", "Our own correction for the longest sound waves, which phono3py's mesh samples poorly, gives 11% of the conductivity.", "The grains' walls are taken to scatter every phonon. The conductivity in grains includes 0.59 W/(m K) of tunnelling, which was calculated again with the walls' scattering added to the modes' widths. The values by axis within one grain include tunnelling.", "Tunnelling isn't calculated again for the mean values without four-phonon scattering and with one isotope of each element, but is held at 0.58 W/(m K).", "By the fitted force constants, the lowest optical mode at Γ is 93 cm⁻¹, with 78% of its kinetic energy on F (39% on F1 and 39% on F2) and 20% on O; and the lowest mode of the waves that double the cell, at q = (0, 0, 1/2), is 62 cm⁻¹, with 65% of its kinetic energy on Co (43% on Co2 and 22% on Co1), 23% on F (13% on F2 and 11% on F1) and 11% on O. A mode can be low because its atoms are heavy, so these shares needn't show which atom is held most loosely.", "A separate calculation of its harmonic spectrum, by frozen waves, found no imaginary mode at its own wavevectors."]}, "run_times": {"this_property": ["Drawing of randomly displaced supercells: 2 s on 4 vCPUs (Intel Xeon).", "r²SCAN+U single point, 82 runs (spin-polarised): from 31 s (54 atoms, 12 k-points) to 12 min (90 atoms, 3×3×3 k-mesh) on 16 vCPUs, summing to 2.5 h.", "PBEsol+U single point, 4 runs (18 atoms, spin-polarised): from 13 s (24 k-points, light settings) to 32 s (48 k-points) on 4 vCPUs (Intel Xeon), summing to 84 s.", "PBEsol+U single point (18 atoms, 196 k-points, spin-polarised): 14 s on 16 vCPUs (AMD EPYC).", "PBEsol+U search for the lowest filling of the orbitals, 2 runs (18 atoms, 18 k-points, spin-polarised, light settings): 20 s to 2.7 min each on 4 vCPUs (Intel Xeon).", "PBEsol+U relaxation (18 atoms, 48 k-points, spin-polarised, 6 steps): 17 s on 16 vCPUs (Intel Xeon).", "PBEsol+U single point with band energies, 3 runs (18 atoms, 196 k-points, spin-polarised): from 18 s (bands at 17 k-points) to 33 s (bands at 94 k-points) on 16 vCPUs (AMD EPYC), summing to 75 s.", "PBEsol+U DFPT permittivity and Born charges with their ground state (18 atoms, 120 k-points, further k-points of its own for the field's response, spin-polarised): 6.6 min on 16 vCPUs (AMD EPYC).", "phono3py and FourPhonon, phonon Boltzmann transport with three-phonon scattering and randomly sampled four-phonon processes, after a fit of force constants to given forces (18 atoms, 405 three-phonon q-points): 6.0 min on 16 vCPUs (AMD EPYC).", "Together these used 44 vCPU-hours."]}}